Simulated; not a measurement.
{"formula": "Ba8Sb4OF2", "space_group": "I4/mmm", "property": "refractive index and optical absorption", "method": {"name": "r²SCAN+rVV10 by independent particles, moved to HSE06's gap, without excitons, local fields, phonons or spin–orbit coupling", "program": "dft", "known_error": "In our tests on 54 crystals with direct gaps over 1.2 eV, it missed the refractive index measured below the gap by 3% on average, while Abbe numbers were about a quarter too high, and absorption near the edge was often only half the measured."}, "notes": ["If p, d or f levels of Sb form a band edge, spin–orbit coupling mixes them, which can brighten a weak or forbidden transition, though not one that parity forbids, and can shrink the spread between polarisations.", "The onsets share the error of HSE06's gap. In our tests on 150 semiconductors to which it gave 1 to 4 eV, HSE06 missed the measured gap by 0.3 eV on average, and was up to about 1 eV too narrow in ionic ones.", "Coordinates of k are in the reciprocal axes of the conventional cell.", "The remaining notes are on the crystal's structure and ground state.", "Without spin–orbit coupling, a narrow gap in r²SCAN+rVV10 of a compound of Sb, Te, Hg or Tl can be too wide as well as too narrow.", "With spin–orbit coupling a gap in r²SCAN+rVV10 is usually too narrow, so it needn't be nearer the real one than the gap without."], "caution": "Some of these results are doubtful; see the notes after them.", "structure": {"cell": {"a": 5.191, "c": 37.855}, "sites": [["Ba", "4c", 0, 0.5, 0], ["Ba", "4d", 0, 0.5, 0.25], ["Ba", "4e", 0, 0, 0.0841], ["Ba", "4e", 0, 0, 0.3411], ["Sb", "4e", 0, 0, 0.179], ["Sb", "4e", 0, 0, 0.4333], ["O", "2a", 0, 0, 0], ["F", "4e", 0, 0, 0.2718]], "relaxed_in": "r²SCAN+rVV10", "starting_structure": "a calculated one, made by putting other elements into a structure from the Materials Project or the Crystallography Open Database and relaxing it with the learned potential PET-OMat"}, "values": {"refractive_index_at_long_wavelengths": 2.68, "electronic_permittivity": 7.2, "refractive_index_at_589_nm": 3.1, "refractive_index_at_589_nm_by_polarisation": {"across c": 3.08, "along c": 3.14}, "birefringence_at_long_wavelengths": 0.079, "birefringence_at_589_nm": 0.052, "abbe_number": null, "onset_of_direct_absorption_at_1_per_μm_eV": 1.4, "onset_above_band_gap_eV": 0.28, "onset_of_direct_absorption_at_10_per_μm_eV": 2.38, "direct_absorption_at_589_nm_per_μm": 5.8, "efficiency_of_an_ideal_solar_cell_0.5_μm_thick_by_direct_absorption_percent": 24.8}, "ground_state": {"method": "r²SCAN+rVV10", "program": "dft", "energy_above_hull_meV_per_atom": 7, "magnetic_order": "none"}, "notes_on_the_results": {"notes": ["Every transition is moved up by 0.47 eV, which makes the least direct gap 1.13 eV, as in HSE06. That is also its band gap.", "The transition across r²SCAN+rVV10's least direct gap, at the zone-boundary point k = (0, 0, 1), is forbidden or nearly so: its Kane energy 2|p|²/m is under 0.01 eV. The first transition at that point whose mean Kane energy is 1 eV or more lies 0.26 eV higher.", "Some polarisation reaches 1 per μm at 1.39 eV, and at 1.92 eV all of them do, a spread of 0.53 eV. By axis, it is first reached at 1.39 eV across c and 1.92 eV along c.", "Up to 8 eV, the mean ε₂, smoothed, has peaks of 8.0 at 3.0 eV and 9.4 at 4.3 eV.", "Light of 589 nm lies above the direct gap, so the index there is the real part of a complex one, which we haven't tested and which can change fast with the wavelength. The mean index rises by 0.4035 from 656 to 486 nm, for an Abbe number of 5.2, which doesn't count, since the crystal absorbs at or near those wavelengths.", "Sunlight (AM1.5G) offers 43.4 mA/cm² above the band gap of 1.13 eV, of which a film 500 nm thick on a mirror, with no reflection at its front, absorbs 32.6. With only the radiative loss of a perfect absorber with that gap, a film's efficiency would be 24.8%.", "Spin–orbit coupling, which is left out, narrows the least direct gap by 0.21 eV, and may move the onsets by as much. The absorption at 589 nm could then be much stronger."]}, "run_times": {"this_property": ["HSE06 single point with band energies (15 atoms, 49 k-points, bands at 1 k-point): 50 s on 32 vCPUs (Intel Xeon).", "r²SCAN+rVV10 single point with independent-particle optics, 2 runs (15 atoms, 81 k-points): 50 s (1 k-point for the optics, 65 empty bands) and 20 min (128 empty bands) on 4 vCPUs (AMD EPYC).", "Together these used 1.8 vCPU-hours."]}}